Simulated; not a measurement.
{"formula": "Na3BiO3", "space_group": "I-43m", "property": "Bader charges", "method": {"name": "r²SCAN, with Bader's analysis of the density", "program": "our DFT code", "known_error": "In our tests on over 100 crystals, our DFT code's and VASP's mean charges of an element differed by 0.01 e in the median, and by about 0.3 e at most, in perchlorates, where our DFT code's match a calculation with all the electrons."}, "notes": ["A Bader charge is not an oxidation state: in a salt it's usually smaller, and in an alloy it also counts how the atoms share the space.", "Our own script averages the atoms' charges, and gives any maximum of the density on a bond between two like atoms of a non-metal or metalloid to those atoms.", "The values leave out spin–orbit coupling.", "The remaining notes are on the crystal's structure and ground state.", "With spin–orbit coupling a gap in r²SCAN is usually too narrow, so it needn't be nearer the real one than the gap without."], "caution": "The crystal's structure or ground state is in some doubt; see the notes after the results.", "structure": {"cell": {"a": 9.606}, "sites": [["Na", "24g", 0.1229, 0.1229, 0.4021], ["Bi", "8c", 0.3575, 0.3575, 0.3575], ["O", "24g", 0.1289, 0.1289, 0.6436]], "relaxed_in": "r²SCAN", "starting_structure": "a calculated one from the Materials Project"}, "values": {"mean_charges_e": {"Na": 0.86, "Bi": 1.51, "O": -1.37}, "mean_basin_volumes_Å3": {"Na": 8.8, "Bi": 27.8, "O": 18.9}}, "ground_state": {"method": "r²SCAN", "program": "our DFT code", "energy_above_hull_meV_per_atom": 0, "magnetic_order": "none"}, "notes_on_the_results": {"notes": ["The remaining notes are on the crystal's structure and ground state.", "Learned potentials relaxed some other structures of this formula and put them higher, and DFT didn't calculate them, so one may still be lower.", "Without spin–orbit coupling, a wide gap in r²SCAN of an oxide of Bi is typically within about 10% of the measured edge of absorption."]}, "run_times": {"this_property": ["Our DFT code, r²SCAN single point with Bader charges (28 atoms, 5×5×5 k-mesh): 32 s on 4 vCPUs (AMD EPYC)."]}}